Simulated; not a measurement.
{"formula": "Mg2Ag8Al", "space_group": "Immm", "property": "plasma frequency and Fermi velocity", "method": {"name": "r²SCAN", "program": "The DFT code and BoltzTraP2 26.3.1", "known_error": "In our tests on 28 metals, its plasma frequencies missed the measured ones by 13% in the median and were mostly too high, most of all in the magnets Fe and FeSn, at 1.7 and 2.6 times the measured."}, "notes": ["BoltzTraP2 interpolated the bands from 3306 irreducible k-points. The sums over the Fermi surface are at 300 K, without spin–orbit coupling. The plasma frequency is Drude's, unscreened. All electrons are taken to have one mean free path λ, which isn't calculated. Correlations that make electrons heavier are left out."], "values": {"plasma_frequency_eV": 6.19, "rms_fermi_velocity_1e5_m_per_s": 9.46, "resistivity_times_mean_free_path_1e-16_ohm_m2": 13.2, "lowest_plasma_frequency_eV": 4.76, "highest_plasma_frequency_eV": 6.88, "resistivity_times_mean_free_path_along_best_axis_1e-16_ohm_m2": 11.3, "resistivity_times_mean_free_path_along_worst_axis_1e-16_ohm_m2": 19.6}, "structure": {"cell": {"a": 4.558, "b": 6.469, "c": 13.21}, "sites": [["Mg", "4i", 0, 0, 0.196], ["Ag", "4g", 0, 0.2272, 0], ["Ag", "4j", 0.5, 0, 0.3288], ["Ag", "8l", 0, 0.2827, 0.3636], ["Al", "2c", 0.5, 0.5, 0]], "relaxed_in": "r²SCAN", "starting_structure": "a calculated one from the Alexandria database"}, "ground_state": {"method": "r²SCAN", "program": "dft", "energy_above_hull_meV_per_atom": 62, "magnetic_order": "none"}, "notes_on_the_results": {"notes": ["The plasma frequency is 6.88 eV along a, 6.70 along b and 4.76 along c, with a root mean square of 6.19. On their own k-mesh, these sums have 0.29 states per eV and atom at the Fermi level.", "The resistivity times λ is 11.3 × 10⁻¹⁶ Ω m² along a, 11.4 along b and 19.6 along c, with a harmonic mean of 13.2."]}, "run_times": {"this_property": ["r²SCAN single point with band energies, 13 runs (11 atoms, 240 k-points): from 8 s (bands at 66 k-points) to 69 s (bands at 827 k-points) on 16 vCPUs (Intel Xeon), summing to 7.6 min.", "BoltzTraP2, band interpolation and Boltzmann transport, 4 runs (11 atoms, 6 bands): from 10 s (66 irreducible k-points) to 14 s (1,178 irreducible k-points) on 4 vCPUs (AMD EPYC), summing to 46 s.", "BoltzTraP2, band interpolation and Boltzmann transport (11 atoms, 6 bands, 3,306 irreducible k-points): 40 s on 32 vCPUs (AMD EPYC).", "Together these used 2.4 vCPU-hours."]}}